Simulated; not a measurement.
{"formula": "CuInSnSe4", "space_group": "I-4", "property": "Pockels effect", "method": {"name": "r²SCAN perturbation theory for χ⁽²⁾, the Raman tensors and the Born charges, and r²SCAN+rVV10 finite displacements for the vibrations at Γ, in a clamped cell at 0 K and at low optical frequency", "program": "The DFT code, with our own scripts for combining those by Veithen, Gonze and Ghosez's formula", "known_error": "The error of these figures isn't known, since our tests against measurement counted no such run."}, "notes": ["Copper's filled 3d levels lie too high in r²SCAN, which often makes the gap far too narrow, so the electrons' response may be several times too large.", "The values leave out spin–orbit coupling.", "The remaining notes are on the crystal's structure and ground state.", "r²SCAN+rVV10 puts Cu's and Ag's filled d levels too high, so such a compound's gap is typically 0.6 to 1.1 eV too narrow, and can close."], "caution": "Some of these results are doubtful; see the notes after them.", "structure": {"cell": {"a": 5.715, "c": 11.284}, "sites": [["Cu", "2a", 0, 0, 0], ["In", "2b", 0, 0, 0.5], ["Sn", "2c", 0, 0.5, 0.25], ["Se", "8g", 0.2154, 0.2548, 0.8693]], "relaxed_in": "r²SCAN+rVV10", "starting_structure": "a calculated one from the Materials Project"}, "values": {"largest_r_pm_per_V": null, "largest_n3r_pm_per_V": null, "largest_n3r_over_the_permittivity_along_the_field_pm_per_V": null}, "ground_state": {"method": "r²SCAN+rVV10", "program": "dft", "energy_above_hull_meV_per_atom": 14, "magnetic_order": "none"}, "notes_on_the_results": {"notes": ["This run failed a check, so its figures are only in these notes, as calculated, and aren't given as values. In r²SCAN+rVV10 the least direct gap is only 0.61 eV, under our limit of 0.7 eV, below which a response of third order depends strongly on the gap, and may not be converged.", "The electrons' response keeps r²SCAN's own gap, which is about 0.6 eV on its k-mesh, though a mesh can miss the band edges. The cell is clamped, as above its acoustic resonances, so the part that a piezoelectric strain adds is left out.", "r in pm/V, with its electrons' and its ions' parts in brackets, and x, y and z along a, b and c: r₄₁ = +5.07 (+3.93, +1.14), r₆₃ = +4.12 (+4.03, +0.09), r₅₁ = −2.69 (−2.76, +0.07), r₁₃ = −2.66 (−2.83, +0.17), and symmetry gives the rest.", "The largest coefficient for any polarisation of the light and direction of the field is 6.35 pm/V, for light polarised at θ = 51° from z and φ = −29° from x, and a field at θ = 62° from z and φ = −33° from x. The clamped permittivity along that field is 11.8.", "Of that coefficient, taken as positive, the electrons give +5.51 pm/V and the ions +0.83. The ions' largest parts come from the vibrations at 162 cm⁻¹ (+0.66 pm/V, with its kinetic energy 49% on Cu and 46% on Se), 211 cm⁻¹ (−0.33 pm/V, with 67% on Se and 29% on Sn) and 63 cm⁻¹ (+0.22 pm/V, with 53% on Se, 26% on Cu and 11% on In).", "The electrons' refractive index n at low frequency is 3.021 for light polarised across c and 3.058 along it. A field E changes the refractive index n by −n³rE/2.", "The product n³r reaches 178 pm/V, for about the same light and field as r.", "The ratio of n³r to the clamped permittivity along the field reaches 15.2 pm/V, for about the same light and field as r."]}, "run_times": {"this_property": ["r²SCAN DFPT Raman tensors and χ⁽²⁾ with their ground state (7 atoms, 4×4×4 k-mesh, 9×9×9 k-mesh for the density and further k-points of its own for the field's response): 11 min on 16 vCPUs (AMD EPYC).", "r²SCAN+rVV10 finite-difference Γ-point phonons with their ground state (7 atoms, 200 k-points): 7.9 min on 4 vCPUs (Intel Xeon Platinum 8488C).", "r²SCAN DFPT permittivity and Born charges with their ground state (7 atoms, 200 k-points, further k-points of its own for the field's response): 84 s on 4 vCPUs (AMD EPYC 9R45).", "Together these used 3.5 vCPU-hours."]}}